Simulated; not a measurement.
{"material": "amorphous Al₀.₈Ga₀.₂O₁.₅ on 4H-SiC", "family": "amorphous insulators on GaN and silicon carbide", "design": {"channel": "4H-SiC", "host": "Al", "guest": "Ga", "share": 0.2, "nitrogen": 0}, "what": "one cell of amorphous Al₀.₈Ga₀.₂O₁.₅", "formula": "Al40Ga10O75", "method": "Quenched from the melt with the learned potential PET-MAD, which also gave the vibrations, and relaxed with its cell in r²SCAN (our DFT code). The gap with vibrations is from one snapshot, so its difference from the gap at rest is noisy. A gap is at Γ. It passes over one filled level for every 20 anions, and up to as many empty ones that are spread over fewer than ten atoms. Our DFT code is version 0.2.0, and VASP is version 6.6.1, in our patched build r10. PET-MAD gives forces in two ways, as the gradient of its energy and by a quicker direct prediction, which needn't agree with it. This cell was quenched with the gradient, and the glasses in the method's own check against measurements with the direct forces. The optical permittivity is from r²SCAN in VASP.", "check_against_measurements": {"summary": "Barriers for holes were compared with 18 photoemission values from three groups, mostly of simple oxides on GaN. A change of insulator within one group's values was 0.63 eV off, against 1.03 eV for predicting no change, but among the metal oxides alone it was hardly better than predicting no change. Barriers for electrons failed the same check (1.6 eV off, no better than no change), and oxynitrides, the interface's own dipole and the other properties are unchecked.", "properties": {"barrier for holes": {"bar": "missed, with an error in a change of 0.63 eV, where 0.5 was allowed and predicting no change gives 1.03", "least_change_taken_as_resolved": "0.65 eV"}}, "failed": {"barrier for electrons": "an error in a change of 1.63 eV, against a bar of 0.50 and 1.60 for predicting no change"}}, "known_limit": "Against 12 measured cases on GaN and SiC, ten of this method's conduction edges were within about 0.8 eV, as often high as low. MgO's was about 3 eV too low, and that of an oxide of Al and Ti 1.5 eV too high. So a change in the barrier for electrons between insulators was no better than predicting none.", "caveats": ["By our own rule, a cell is partly crystallised if its cations' strongest Bragg peak is over half a perfect crystal's. Glassy ones have 0.15 to 0.4 of it, and some lie between.", "The hybrid's gaps of these glasses can miss those of real films by about 2 eV either way. Silica's is 9.9 eV against a measured 8.9 (Afanas'ev and Stesmans, 2000), and MgO's barriers on GaN are 2.3 eV for holes and 0.1 for electrons, against a measured 1.2 and 2.8 (Supardan and colleagues, 2019)."], "quench_ps": 14.1, "partly_crystallised": false, "density_g_cm3": 3.535, "optical_permittivity_zz": 2.88, "gap_ev": {"r2scan": 4.053, "hse06": 5.166, "dielectric_dependent_pbe0": 6.899, "dielectric_dependent_pbe0_with_vibrations": 6.853}, "cations": {"Al": {"anions_around": 4.5, "median_bond_angstrom": 1.808}, "Ga": {"anions_around": 4.5, "median_bond_angstrom": 1.876}}, "largest_force_left_ev_angstrom": 0.032, "structure_from_learned_potential": {"lattice_angstrom": [[11.166, 0.0, 0.0], [0.0, 11.166, 0.0], [0.0, 0.0, 11.166]], "sites_fractional": [["Al", 0.6469, 0.3675, 0.869], ["O", 0.7779, 0.1297, 0.5491], ["O", 0.746, 0.8157, 0.8698], ["O", 0.4703, 0.4562, 0.5102], ["Al", 0.7824, 0.7539, 0.0135], ["O", 0.9424, 0.9713, 0.6915], ["O", 0.1965, 0.8526, 0.7481], ["Al", 0.5354, 0.4788, 0.1332], ["O", 0.9401, 0.2275, 0.3842], ["Ga", 0.557, 0.3705, 0.6208], ["Al", 0.7457, 0.7084, 0.584], ["O", 0.0399, 0.7545, 0.5768], ["O", 0.2675, 0.3623, 0.6378], ["Al", 0.933, 0.3429, 0.836], ["O", 0.2632, 0.5907, 0.4425], ["Al", 0.1594, 0.5077, 0.3574], ["O", 0.5554, 0.9857, 0.9054], ["O", 0.5813, 0.5561, 0.2714], ["O", 0.6418, 0.7115, 0.0842], ["O", 0.9032, 0.2047, 0.7614], ["O", 0.1216, 0.5286, 0.6198], ["Al", 0.478, 0.1178, 0.4972], ["O", 0.9592, 0.9102, 0.3582], ["Ga", 0.492, 0.0008, 0.0614], ["O", 0.8636, 0.6128, 0.6351], ["Al", 0.6544, 0.1105, 0.8574], ["O", 0.7495, 0.2599, 0.2838], ["O", 0.5512, 0.1586, 0.3669], ["Al", 0.6091, 0.2148, 0.2344], ["O", 0.346, 0.3692, 0.029], ["Al", 0.8353, 0.9408, 0.8132], ["Al", 0.7049, 0.9849, 0.5686], ["O", 0.3953, 0.6333, 0.6599], ["Al", 0.4624, 0.7694, 0.5964], ["Al", 0.4528, 0.2572, 0.0319], ["O", 0.3135, 0.816, 0.5206], ["Al", 0.28, 0.8396, 0.134], ["Al", 0.0177, 0.6311, 0.6773], ["O", 0.2649, 0.9664, 0.9216], ["O", 0.8718, 0.6307, 0.0273], ["Al", 0.325, 0.9466, 0.7716], ["Al", 0.2612, 0.5988, 0.1388], ["Al", 0.5749, 0.9912, 0.316], ["O", 0.6806, 0.2419, 0.7595], ["O", 0.1008, 0.1923, 0.6056], ["Al", 0.556, 0.5606, 0.4318], ["O", 0.2947, 0.5418, 0.8493], ["Al", 0.2254, 0.3532, 0.1373], ["O", 0.4852, 0.2187, 0.6192], ["Al", 0.8251, 0.4819, 0.5395], ["O", 0.2439, 0.2395, 0.2501], ["O", 0.9716, 0.0755, 0.1425], ["O", 0.2978, 0.727, 0.2454], ["O", 0.1282, 0.3752, 0.4414], ["Ga", 0.9132, 0.5865, 0.2584], ["O", 0.2168, 0.7239, 0.0346], ["Al", 0.3374, 0.7201, 0.3949], ["O", 0.4259, 0.8484, 0.0684], ["Al", 0.8033, 0.1552, 0.3943], ["O", 0.8045, 0.7043, 0.2876], ["O", 0.7112, 0.3669, 0.5654], ["O", 0.5345, 0.445, 0.7745], ["Al", 0.0941, 0.3666, 0.6149], ["O", 0.7947, 0.0566, 0.9258], ["Al", 0.0558, 0.9964, 0.2657], ["O", 0.8245, 0.876, 0.1165], ["Al", 0.6525, 0.6972, 0.2421], ["Al", 0.8876, 0.9924, 0.0353], ["O", 0.89, 0.4755, 0.3951], ["O", 0.9243, 0.3746, 0.6208], ["O", 0.7976, 0.4319, 0.848], ["O", 0.5796, 0.2331, 0.944], ["O", 0.4243, 0.5888, 0.0887], ["O", 0.2931, 0.0654, 0.6702], ["O", 0.1621, 0.4977, 0.0298], ["O", 0.3742, 0.1215, 0.0512], ["O", 0.6172, 0.7591, 0.6566], ["O", 0.2595, 0.4733, 0.2369], ["O", 0.158, 0.2392, 0.0286], ["O", 0.4501, 0.8762, 0.7199], ["O", 0.6971, 0.5895, 0.4928], ["Ga", 0.0049, 0.2328, 0.0854], ["Al", 0.1655, 0.6197, 0.9217], ["O", 0.9074, 0.3164, 0.9924], ["Ga", 0.3353, 0.2252, 0.6912], ["Al", 0.1778, 0.8266, 0.5952], ["Al", 0.5937, 0.8484, 0.799], ["O", 0.3287, 0.1144, 0.4525], ["O", 0.1112, 0.956, 0.5395], ["O", 0.6277, 0.8423, 0.2892], ["Ga", 0.8057, 0.8745, 0.2871], ["Ga", 0.2997, 0.0886, 0.2829], ["O", 0.5597, 0.9801, 0.5024], ["O", 0.1272, 0.0955, 0.3664], ["O", 0.9674, 0.9064, 0.9245], ["O", 0.7452, 0.0178, 0.3488], ["O", 0.5197, 0.3226, 0.1668], ["O", 0.605, 0.0724, 0.1603], ["O", 0.4171, 0.9774, 0.2653], ["O", 0.3115, 0.2378, 0.8508], ["O", 0.1039, 0.085, 0.8478], ["Al", 0.4955, 0.7146, 0.0249], ["Al", 0.1936, 0.086, 0.5275], ["O", 0.0704, 0.606, 0.2738], ["O", 0.4868, 0.7027, 0.4443], ["Ga", 0.2985, 0.5169, 0.5859], ["O", 0.694, 0.9851, 0.7293], ["Al", 0.881, 0.3545, 0.2918], ["O", 0.0866, 0.3691, 0.8028], ["Al", 0.0197, 0.1139, 0.7184], ["Al", 0.112, 0.9239, 0.8649], ["Al", 0.9627, 0.8905, 0.5329], ["Al", 0.4426, 0.5788, 0.7998], ["O", 0.0347, 0.3304, 0.216], ["O", 0.0571, 0.6634, 0.8235], ["O", 0.8025, 0.8544, 0.5377], ["O", 0.8344, 0.4603, 0.1809], ["O", 0.1866, 0.9548, 0.1879], ["Al", 0.0991, 0.2533, 0.3453], ["O", 0.6374, 0.4612, 0.0099], ["Ga", 0.8131, 0.4785, 0.0169], ["O", 0.5131, 0.7033, 0.8712], ["Al", 0.7994, 0.2578, 0.649], ["Al", 0.2396, 0.1273, 0.9454], ["Ga", 0.2296, 0.3886, 0.8949]]}, "structure_after_r2scan": {"lattice_angstrom": [[11.064, -0.063, -0.08], [-0.063, 11.178, -0.244], [-0.08, -0.244, 11.311]], "sites_fractional": [["Al", 0.6443, 0.3644, 0.8628], ["O", 0.7792, 0.1243, 0.5495], ["O", 0.75, 0.8153, 0.8701], ["O", 0.4694, 0.4527, 0.4989], ["Al", 0.783, 0.7498, 0.01], ["O", 0.9468, 0.9709, 0.6937], ["O", 0.1973, 0.8614, 0.7407], ["Al", 0.5162, 0.4732, 0.124], ["O", 0.9357, 0.2277, 0.3896], ["Ga", 0.5536, 0.3742, 0.6111], ["Al", 0.7469, 0.7057, 0.5819], ["O", 0.0377, 0.7534, 0.5734], ["O", 0.268, 0.3646, 0.639], ["Al", 0.935, 0.3441, 0.8442], ["O", 0.2614, 0.5877, 0.4411], ["Al", 0.1555, 0.5044, 0.3533], ["O", 0.559, 0.9866, 0.8974], ["O", 0.573, 0.5537, 0.2644], ["O", 0.6423, 0.7103, 0.0787], ["O", 0.9039, 0.2088, 0.7613], ["O", 0.1224, 0.531, 0.6237], ["Al", 0.4762, 0.1117, 0.5002], ["O", 0.9541, 0.911, 0.3567], ["Ga", 0.4911, 0.0027, 0.0447], ["O", 0.8636, 0.6132, 0.6375], ["Al", 0.6625, 0.1088, 0.852], ["O", 0.7413, 0.2563, 0.2963], ["O", 0.5375, 0.1477, 0.3651], ["Al", 0.6022, 0.2081, 0.2418], ["O", 0.3681, 0.3787, 0.0434], ["Al", 0.8414, 0.9388, 0.8141], ["Al", 0.7046, 0.9814, 0.5719], ["O", 0.3975, 0.6295, 0.6572], ["Al", 0.4636, 0.7646, 0.597], ["Al", 0.4665, 0.2571, 0.0299], ["O", 0.3152, 0.8127, 0.5226], ["Al", 0.2965, 0.849, 0.1562], ["Al", 0.0199, 0.6368, 0.678], ["O", 0.2718, 0.9774, 0.9127], ["O", 0.8686, 0.6255, 0.0259], ["Al", 0.3298, 0.9523, 0.7663], ["Al", 0.2565, 0.6036, 0.1361], ["Al", 0.5666, 0.9846, 0.3075], ["O", 0.6806, 0.2364, 0.7556], ["O", 0.1, 0.193, 0.6109], ["Al", 0.5558, 0.5564, 0.4237], ["O", 0.3001, 0.5486, 0.8507], ["Al", 0.255, 0.3385, 0.1489], ["O", 0.4821, 0.2228, 0.6157], ["Al", 0.8253, 0.4784, 0.5412], ["O", 0.2486, 0.2345, 0.2597], ["O", 0.9748, 0.0793, 0.1431], ["O", 0.2981, 0.7262, 0.2511], ["O", 0.1312, 0.3778, 0.4431], ["Ga", 0.9069, 0.582, 0.2675], ["O", 0.2204, 0.7349, 0.0431], ["Al", 0.3379, 0.7153, 0.3974], ["O", 0.4288, 0.8523, 0.0639], ["Al", 0.8008, 0.1511, 0.3978], ["O", 0.7988, 0.7027, 0.2839], ["O", 0.7108, 0.3635, 0.5671], ["O", 0.5344, 0.4437, 0.7676], ["Al", 0.093, 0.3691, 0.6208], ["O", 0.8, 0.0574, 0.9267], ["Al", 0.0495, 0.9973, 0.2667], ["O", 0.8279, 0.8755, 0.1134], ["Al", 0.6463, 0.6917, 0.2336], ["Al", 0.8902, 0.9921, 0.0354], ["O", 0.8886, 0.4742, 0.3982], ["O", 0.9245, 0.3738, 0.6189], ["O", 0.7965, 0.427, 0.854], ["O", 0.5865, 0.2295, 0.9389], ["O", 0.4206, 0.5982, 0.088], ["O", 0.2956, 0.0719, 0.6733], ["O", 0.164, 0.5124, 0.0195], ["O", 0.3784, 0.1284, 0.0459], ["O", 0.6199, 0.7554, 0.6568], ["O", 0.255, 0.4748, 0.2305], ["O", 0.1685, 0.2484, 0.036], ["O", 0.4524, 0.8743, 0.7187], ["O", 0.6974, 0.5829, 0.4911], ["Ga", 0.0117, 0.2373, 0.0885], ["Al", 0.1714, 0.6359, 0.9219], ["O", 0.915, 0.3173, 0.9954], ["Ga", 0.3371, 0.2328, 0.6965], ["Al", 0.1774, 0.8272, 0.5909], ["Al", 0.5967, 0.8454, 0.7982], ["O", 0.3254, 0.1025, 0.4559], ["O", 0.1111, 0.9535, 0.5341], ["O", 0.6196, 0.837, 0.283], ["Ga", 0.8002, 0.8726, 0.2812], ["Ga", 0.292, 0.0803, 0.2911], ["O", 0.5594, 0.9778, 0.5054], ["O", 0.1209, 0.0987, 0.371], ["O", 0.9735, 0.9105, 0.9235], ["O", 0.7386, 0.0166, 0.3414], ["O", 0.5284, 0.3177, 0.1694], ["O", 0.5945, 0.0664, 0.1611], ["O", 0.403, 0.9612, 0.2643], ["O", 0.3136, 0.2536, 0.8558], ["O", 0.1043, 0.0932, 0.8516], ["Al", 0.4944, 0.7159, 0.0205], ["Al", 0.1896, 0.0869, 0.5297], ["O", 0.0655, 0.6047, 0.2795], ["O", 0.4885, 0.6982, 0.4461], ["Ga", 0.2951, 0.515, 0.5804], ["O", 0.7002, 0.9818, 0.7301], ["Al", 0.874, 0.3502, 0.2951], ["O", 0.0863, 0.3742, 0.8041], ["Al", 0.0203, 0.1168, 0.722], ["Al", 0.1163, 0.9302, 0.861], ["Al", 0.9614, 0.8881, 0.5283], ["Al", 0.4453, 0.579, 0.7945], ["O", 0.027, 0.3271, 0.2263], ["O", 0.0649, 0.6792, 0.8215], ["O", 0.801, 0.8516, 0.5353], ["O", 0.827, 0.4543, 0.1844], ["O", 0.1835, 0.9564, 0.1951], ["Al", 0.0934, 0.2536, 0.3505], ["O", 0.6259, 0.4572, 0.006], ["Ga", 0.8051, 0.4751, 0.0231], ["O", 0.5161, 0.7053, 0.8684], ["Al", 0.7998, 0.2578, 0.6495], ["Al", 0.2436, 0.1367, 0.9413], ["Ga", 0.2273, 0.4025, 0.9001]]}, "run_times": ["r²SCAN and HSE06 on the channel's crystal in our DFT code (8 atoms): 8 s on 16 vCPUs (Intel Xeon).", "melt and quench of the insulator on the channel with PET-MAD, 10 runs (295 atoms): 849 to 2,560 s each on 16 vCPUs (AMD EPYC, Intel Xeon).", "r²SCAN relaxation of the stack in our DFT code, 10 runs (391 atoms): 155 to 551 s each on 16 vCPUs (AMD EPYC, Intel Xeon).", "melt, quench and vibrations of the glass with PET-MAD, on its energy's gradient, 6 runs (125 atoms): 4,374 to 4,922 s each on 4 vCPUs (AMD EPYC).", "r²SCAN relaxation of the glass in our DFT code, 6 runs (125 atoms): 120 to 239 s each on 16 vCPUs (AMD EPYC, Intel Xeon).", "levels of the glass in our DFT code, once with HSE06 and twice with dielectric-dependent PBE0, 6 runs (125 atoms): 197 to 391 s each on 16 vCPUs (AMD EPYC, Intel Xeon)."]}